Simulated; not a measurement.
{"formula": "CsRbMgSn", "space_group": "Amm2", "property": "spin–orbit splittings at the band edges", "method": {"name": "r²SCAN with spin–orbit coupling", "program": "dft", "known_error": "In our tests on 11 semiconductors with no atom heavier than tellurium, r²SCAN's split-off energies were typically 5% under the measured ones (in Carrier and Wei, arXiv:cond-mat/0403409), while its gaps are usually too narrow, and its spin splittings have had only one test against measurement (Sakano et al., arXiv:1205.3005)."}, "notes": ["The bands, and so the gap, were made self-consistent with spin–orbit coupling, with no atom moved.", "Coordinates of k are in the reciprocal axes of the conventional cell."], "caution": "The crystal's structure or ground state is in some doubt; see the notes after the results.", "values": {"r²SCAN_gap_without_the_coupling_eV": 0.41, "r²SCAN_gap_with_the_coupling_eV": 0.41, "valence_top_at": "zone-boundary point k = (0, 1, 0)", "conduction_bottom_at": "near k = (0, 0.02, 0)", "valence_spin_splitting_meV": 0, "valence_spin_splitting_coefficient_α_eV_Å": "under 0.05", "conduction_spin_splitting_meV": 7, "conduction_spin_splitting_coefficient_α_eV_Å": 0.3}, "structure": {"cell": {"a": 6.806, "b": 11.872, "c": 9.083}, "sites": [["Cs", "4d", 0, 0.168, 0], ["Rb", "4e", 0.5, 0.1688, 0.2728], ["Mg", "4c", 0.2495, 0, 0.631], ["Sn", "2a", 0, 0, 0.3883], ["Sn", "2b", 0.5, 0, 0.8739]], "relaxed_in": "r²SCAN", "starting_structure": "a calculated one from the Open Quantum Materials Database"}, "ground_state": {"method": "r²SCAN", "program": "dft", "energy_above_hull_meV_per_atom": 6, "magnetic_order": "none"}, "notes_on_the_results": {"notes": ["Without the coupling, neither edge is a threefold level that lies clear of the other bands, so no split-off energy is given.", "Spins at the valence edge: the band's two branches lie within 1 meV of each other. Near the zone-boundary point k = (0, 1, 0) they have no splitting that is linear in k, or one with a coefficient under 0.05 eV Å. The fit gives about 0.040, which is too small to be resolved here.", "Spins at the conduction edge: the band's two branches lie 6.7 meV apart. The edge lies 0.011 Å⁻¹ from Γ, where time reversal makes them meet, and 1.4 meV lower than the band there. Near Γ they part by 2αk, with a linear coefficient α of 0.30 eV Å along [0 1 0], 0.26 along [1 0 0], and next to nothing at right angles to both. The spins circle round the point at right angles to k, in Rashba's pattern. Their component along any one axis makes up at most 59% of their squared length, with each direction of k weighted by its splitting squared. Rashba's pattern makes up 99% of the spins' squared length, with the same weights.", "The remaining notes are on the crystal's structure and ground state.", "In r²SCAN, a gap as narrow as this crystal's is often half the real one, or less."]}, "run_times": {"this_property": ["r²SCAN+SOC single point with band energies (8 atoms, 36 k-points, with a search for the band edges over many further k-points): 34 s on 16 vCPUs (Intel Xeon)."]}}